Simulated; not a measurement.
{"material": "A free film of tetragonal (P4₂/nmc) ZrO2 with (110) faces, 6 layers of cations thick, at its crystal's own lattice, with 1 × (HCl taken up) on each face of the cell", "series": ["A free film of tetragonal (P4₂/nmc) ZrO2 with (110) faces, 6 layers of cations thick, at its crystal's own lattice, with both faces ended alike. What changes is the ending.", "A free film of a compound in the phase tetragonal (P4₂/nmc) with (110) faces, 6 layers of cations thick, at its crystal's own lattice, with 1 × (HCl taken up) on each face of the cell. What changes is the compound.", "A free film of ZrO2 with faces that come from the fluorite cube's {100}, 6 layers of cations thick, at its crystal's own lattice, with 1 × (HCl taken up) on each face of the cell. What changes is the phase and its face.", "A free film of tetragonal (P4₂/nmc) ZrO2 with (110) faces, 6 layers of cations thick, at its crystal's own lattice, with n × (HCl taken up) on each face of the cell. What changes is the number n."], "method": "Plane-wave PAW DFT in VASP 6.6.1, with static nuclei and a 600 eV cutoff, on a neutral periodic film of Zr12O24H2Cl2 with 14 Å of vacuum and a dipole correction. It was cut from the crystal's r²SCAN+rVV10 structure (indexed on a cell of 3.595, 3.595 and 5.204 Å at 90.0°, 90.0° and 90.0°), with a face of 5.084 × 5.204 Å at 90.0°. Energies are on a 2×2 k-mesh that is shifted off Γ. Levels are on a 2×2 one with Γ, which can miss a band's edge, and so are HSE06's energies, as differences from r²SCAN+rVV10's. One-shot HSE06 is HSE06's energy and levels on r²SCAN+rVV10's orbitals, without self-consistency. There is no vibrational energy, substrate or electrode. The learned potential PET-MAD, with an electrostatic term of ours, relaxed 580 arrangements of a face on 2 cuts of the crystal, with the inside held, and then 85 whole films. It also relaxed 6 starts made from the forms that like films take at another thickness or strain, in a smaller cell or in a like compound. With steps from PET-MAD, r²SCAN+rVV10 relaxed 8 structures, and this is the lowest that keeps the phase. The others ended -0.11, +0.52, +0.54, +0.54, -1.18, -1.18 and -1.23 eV from it. One that only DFT keeps may have little or no barrier against leaving its phase. No larger cell was searched, and no other phase unless this film or a like one fell into it. Every atom was free, with no symmetry. The other functionals' values are single points on that structure and on its crystal's. By our own marks, a film keeps its phase if at most a twentieth of its middle layers' bonds break, as few are new, and as vectors they lie within 0.3 Å of the crystal's on average, and keep 40% of the differences between their lengths. A bond that moves by over 1.2 Å counts as broken.", "known_errors": ["We have no measured energy for this sort of ending.", "The crystals' ionisation energies in HSE06, one-shot or self-consistent, against 9 from photoemission on oxides and GaN: 7% off on average (our mark is 10%), and 3 are too large in size; the changes between them are 71% off (mark 50%), and 24 of 27 go the right way. This missed our marks.", "A search with twice the effort, from another seed, found a lower form, by over 0.02 J/m², in 3 of 34 films with an ending or moved ions that keep their phase. The largest gain was 0.09 J/m², or 8% of their mean surface energy.", "The records give the forms so found, but a film with no such start may have missed as much.", "With hydrogen on the faces, the levels depend on which of several nearly tied arrangements is lowest. In 33 of our first 94 watered films with several forms, those within 0.1 eV of each other differed by over 0.5 eV in the vacuum's step, and by up to 1.9 eV, or 30% of an ionisation energy.", "In PBEsol, Quantum ESPRESSO's energies for each area differ from VASP's by 1.1% on average, in 82 of our bare films.", "On average over the 319 of our bare ZrO2 films that had both, one-shot HSE06 differs from self-consistent HSE06 by 0.2% in the energy for each area, +0.05 eV (+0.6%) in the ionisation energy and +0.12 eV (+2.4%) in the gap."], "doubts": ["It was cut through a plane of cations, which left at least one face grooved or stepped, with its outer plane only partly filled. Its layers here are equal groups of cations in order of their heights as cut, and one may span two planes.", "Some of these results are doubtful; see the notes after them."], "thickness_at_the_crystal's_density_nm": 1.53, "r²SCAN+rVV10_phase": "Of the 64 bonds that its middle has as cut, it has broken 0, and it has made 0 new. As vectors they lie 0.06 Å from the crystal's, and have 98% of the differences between their lengths. The coordination there is 6.4. So it keeps its phase. It is only metastable, as another film that was found lies 1.23 eV a cell (103 meV per cation) lower in r²SCAN+rVV10, at the same lattice. Of the 48 bonds that that one's middle has as cut, it has broken 6, and it has made 0 new. As vectors they lie 0.79 Å from the crystal's, and have -42% of the differences between their lengths. The coordination there is 6.6. So it has left its phase, as it was cut. Of the compound's crystals that we calculated, each turned and strained to fit, the nearest to its middle is monoclinic (P2₁/c), with the atoms a root-mean-square 0.13 Å off, and the next is non-polar orthorhombic (Pbcn), at 0.31 Å.", "energies": {"about": "The film's energy over that of its crystal and the gases, for the area of its two faces, so it's their mean. The cell takes up 2 HCl, as free molecules at 0 K.", "surface_energy_J_per_m2": {"r²SCAN+rVV10": 0.818, "r²SCAN": 0.645, "PBEsol": 0.585, "LDA": 0.674, "one-shot HSE06": 0.544, "HSE06": 0.541, "spread_as_percent_of_the_main_value": 34}, "the_compound's_usual_phase": "monoclinic (P2₁/c)", "the_film's_energy_over_that_phase's_crystal_and_the_gases_meV_per_cation": {"r²SCAN+rVV10": 286.0, "r²SCAN": 257.3, "PBEsol": 239.8, "LDA": 240.1, "one-shot HSE06": 246.3, "HSE06": 244.1}, "its_own_crystal's_part_of_that_meV_per_cation": {"r²SCAN+rVV10": 60.9, "r²SCAN": 79.8, "PBEsol": 78.7, "LDA": 54.7, "one-shot HSE06": 96.6, "HSE06": 95.3}, "coverage": "3.78 × (HCl taken up) per nm²", "energy_of_the_change_from_the_bare_film_eV": {"for": "each (HCl taken up)", "r²SCAN+rVV10": -2.178, "r²SCAN": -2.029, "PBEsol": -2.046, "LDA": -2.441, "one-shot HSE06": -2.049, "HSE06": -2.054, "methods_agree_on_the_sign": "yes"}}, "r²SCAN+rVV10_stress": {"about": "The film's stress beyond its crystal's, as the mean of its two faces. It's positive where a face would shrink, and x is along the cell's first axis.", "surface_stress_N_per_m": {"xx": -1.72, "yy": -0.43, "xy": -0.91}}, "levels_eV": {"the_top's_vacuum_over_the_bottom's": {"r²SCAN+rVV10": 0.0, "r²SCAN": 0.0, "PBEsol": 0.0, "LDA": 0.0, "HSE06": 0.0}, "about_the_edges": "Against the vacuum beside each face. The film's own edges are its last filled and first empty levels, wherever in the film they lie. The crystal's edges are those of the bulk, placed by the mean potential at the middle layers' cations, so they leave out surface states and confinement.", "the_film's_own_edges": {"r²SCAN+rVV10": {"top": {"ionisation_energy": 8.35, "electron_affinity": 3.79}, "bottom": {"ionisation_energy": 8.35, "electron_affinity": 3.79}, "gap": 4.56}, "one-shot HSE06": {"top": {"ionisation_energy": 9.09, "electron_affinity": 3.3}, "bottom": {"ionisation_energy": 9.09, "electron_affinity": 3.3}, "gap": 5.78}, "HSE06": {"top": {"ionisation_energy": 9.06, "electron_affinity": 3.38}, "bottom": {"ionisation_energy": 9.06, "electron_affinity": 3.38}, "gap": 5.68}}, "the_crystal's_edges": {"r²SCAN+rVV10": {"top": {"ionisation_energy": 8.38, "electron_affinity": 3.8}, "bottom": {"ionisation_energy": 8.38, "electron_affinity": 3.8}, "gap": 4.58}, "one-shot HSE06": {"top": {"ionisation_energy": 9.1, "electron_affinity": 3.31}, "bottom": {"ionisation_energy": 9.1, "electron_affinity": 3.31}, "gap": 5.79}, "HSE06": {"top": {"ionisation_energy": 9.08, "electron_affinity": 3.38}, "bottom": {"ionisation_energy": 9.08, "electron_affinity": 3.38}, "gap": 5.7}}, "change_in_the_crystal's_ionisation_energy_from_the_bare_film_as_the_faces'_mean": {"r²SCAN+rVV10": 0.29, "one-shot HSE06": 0.28, "HSE06": 0.24, "methods_agree_on_the_sign": "yes"}}, "r²SCAN+rVV10_structure": {"about": "Coordinations are Hoppe's effective ones, with their weighted bond lengths. An anion's charge is Bader's, with its hydrogens'. A face's anions are those down to 1.2 Å under its outer layer of cations.", "space_group_within_0.05_A": "P-1", "its_cut_leaves_two_like_faces": true, "the_crystal": {"coordination": 6.7, "bond_A": 2.156, "bader_charge_e": 2.69, "anions": ["8 O on 4 cations at 2.23 Å, -1.34 e"]}, "layers_of_cations_from_the_top": {"coordination": [6.1, 6.6, 6.4, 6.4, 6.6, 6.1], "bond_A": [2.157, 2.156, 2.146, 2.146, 2.156, 2.157], "bader_charge_e": [2.62, 2.68, 2.68, 2.68, 2.68, 2.62]}, "each_face's_anions_and_any_foreign_ones_inside": {"top": ["1 Cl on 1 cation at 2.38 Å, -0.67 e", "3 O on 3 cations at 2.11 Å, -1.28 e", "1 OH on 3 cations at 2.33 Å, -0.71 e"], "bottom": ["1 Cl on 1 cation at 2.38 Å, -0.67 e", "3 O on 3 cations at 2.11 Å, -1.28 e", "1 OH on 3 cations at 2.33 Å, -0.70 e"]}, "cell_A": [[5.084, 0.0, 0.0], [0.0, 5.204, 0.0], [0.0, 0.0, 33.4]], "fractional_positions": {"Cl": "0.9786 0.5297 0.7897; 0.5201 0.9701 0.2103", "Zr": "0.9837 0.5107 0.7185; 0.9859 0.9827 0.6530; 0.5063 0.4972 0.6523; 0.0045 0.4939 0.5766; 0.4961 0.9975 0.5758; 0.9957 0.9988 0.5004; 0.5029 0.5014 0.4996; 0.0025 0.5027 0.4242; 0.4941 0.0063 0.4234; 0.9924 0.0029 0.3477; 0.5128 0.5173 0.3470; 0.5150 0.9893 0.2815", "H": "0.3786 0.0963 0.7089; 0.1202 0.4038 0.2911", "O": "0.2465 0.2029 0.6963; 0.7512 0.7695 0.6925; 0.7595 0.2761 0.6865; 0.2423 0.7020 0.6865; 0.2409 0.2941 0.6174; 0.7528 0.7002 0.6154; 0.7478 0.1957 0.6126; 0.2450 0.7962 0.6123; 0.2460 0.2004 0.5390; 0.7470 0.7974 0.5384; 0.7499 0.3010 0.5376; 0.2461 0.6950 0.5373; 0.2526 0.8052 0.4627; 0.7488 0.1992 0.4624; 0.7517 0.7028 0.4616; 0.2527 0.2998 0.4610; 0.2537 0.7039 0.3877; 0.7511 0.3044 0.3874; 0.7459 0.7999 0.3846; 0.2579 0.2060 0.3826; 0.2564 0.7979 0.3135; 0.7391 0.2240 0.3135; 0.7475 0.7306 0.3075; 0.2522 0.2971 0.3037"}}, "notes_on_the_results": {"doubts": ["Any faces with which it leaves its phase are passed over, so its faces needn't be those that it has at other thicknesses.", "It lies on another cut of the crystal than the one that breaks the fewest bonds, on which it ended higher or left its phase. Like films may lie on either cut, and a difference between them can be mainly due to that.", "The bare film that its change counts from lies on another cut of the crystal, so that change includes rearranging the film from one cut to the other.", "The bare film that its change counts from is only metastable, 0.54 J/m² over one that has left the phase, in r²SCAN+rVV10.", "No barrier towards the lower film was calculated, so this one may only rest on a shoulder on the way there."]}, "run_times": ["a crystal's r²SCAN+rVV10 relaxation in VASP, with steps from PET-MAD, 10 runs (12 to 24 atoms): 274 to 1,537 s each on 16 vCPUs (AMD EPYC, Intel Xeon).", "a search of the faces with the learned potential PET-MAD, 6 runs (36 to 40 atoms): 135 to 454 s each on 16 vCPUs (AMD EPYC, Intel Xeon).", "a film's r²SCAN+rVV10 relaxation in VASP, with steps from PET-MAD, 12 runs (36 to 40 atoms): 524 to 2,187 s each on 16 vCPUs (AMD EPYC, Intel Xeon).", "relaxations with the learned potential PET-MAD, 8 runs (36 to 40 atoms): 22 to 86 s each on 8 vCPUs (AMD EPYC, Intel Xeon).", "a film's single points in VASP, in r²SCAN+rVV10, r²SCAN, PBEsol and the LDA, with Bader's charges by critic2, 2 runs (36 to 40 atoms): 605 to 851 s each on 16 vCPUs (AMD EPYC).", "a film's one-shot HSE06 single point in VASP, after one in r²SCAN+rVV10, 2 runs (36 to 40 atoms): 319 to 581 s each on 16 vCPUs (AMD EPYC).", "a film's HSE06 single point in VASP, after one in r²SCAN+rVV10, 2 runs (36 to 40 atoms): 2,732 to 2,924 s each on 32 vCPUs (AMD EPYC).", "a crystal's single points in VASP, in r²SCAN+rVV10, r²SCAN, PBEsol and the LDA, with Bader's charges by critic2 (12 atoms): 221 s on 8 vCPUs (AMD EPYC).", "a crystal's one-shot HSE06 single point in VASP, after one in r²SCAN+rVV10, 3 runs (12 atoms): 158 to 197 s each on 8 vCPUs (AMD EPYC).", "a crystal's HSE06 single point in VASP, after one in r²SCAN+rVV10 (12 atoms): 736 s on 16 vCPUs (AMD EPYC).", "a crystal's single points in VASP, in r²SCAN+rVV10, r²SCAN, PBEsol and the LDA, with Bader's charges by critic2, 2 runs (12 atoms): 155 to 179 s each on 16 vCPUs (AMD EPYC).", "a crystal's HSE06 single point in VASP, after one in r²SCAN+rVV10, 2 runs (12 atoms): 952 to 1,148 s each on 32 vCPUs (AMD EPYC).", "a molecule's r²SCAN+rVV10 relaxation in VASP, and its single points in the other functionals (2 atoms): 239 s on 16 vCPUs (AMD EPYC).", "a crystal's r²SCAN+rVV10 relaxation in VASP, with steps from PET-MAD, 2 runs (12 atoms): 330 to 446 s each on 8 vCPUs (Intel Xeon)."]}